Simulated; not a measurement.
{"material": "monolayer GaTe on NiSi₂(111)", "family": "contacts to monolayer semiconductors", "design": {"channel": "GaTe", "contact": "NiSi2", "face": null}, "system": "monolayer GaTe on NiSi₂(111)", "channel": "GaTe", "contact": "NiSi₂", "contact_structure": "fluorite", "contact_face": "(111)", "method": "One unstrained sheet on a slab of the contact, relaxed in r²SCAN+rVV10 by our DFT code, with 0.1 eV of Gaussian smearing, from a structure that the learned potential PET-MAD had chosen and relaxed. The free sheet's HSE06 band edges, with spin–orbit shifts from r²SCAN in VASP, are placed by the electrostatic potential at the sheet's innermost atoms. The values are the cells' weighted mean.", "check_against_measurements": {"summary": "Against published spectra of 18 monolayers on clean conductors (such as those of Bruix et al.), hole barriers were 0.20 eV off (root mean square, and 0.64 at worst), and the change from one channel to another 0.13 eV off, while three monolayer transistors' electron barriers (Xing et al. and Liu et al.) were 0.16 to 0.63 eV under the calculated ones. The change from one contact to another is much less sure: in those spectra it was 0.23 eV off, no better than predicting no change (0.20), and in devices, mostly of thicker flakes that were calculated as one sheet, it was 0.34 eV off against 0.42, a gain that rests on one laboratory's series, with only 5 of 14 large calculated changes measured at half their size or more. One more measured contact gave no result, as its relaxation didn't settle. A later comparison, with one spectrum each of MoSSe, WSSe, PtTe₂, phosphorene, arsenene and PbI₂ (such as that of Sakano et al.), was worse: their hole barriers were 0.38 eV off (0.73 for phosphorene), and a change of channel 0.41 eV, against 0.73 for predicting none. Beyond those, only the dichalcogenides of Mo and W, PtSe₂, InSe and GaSe were compared. The other properties, the metallic compounds and most of the other contacts weren't.", "properties": {"electron barrier": {"bar": "missed, with an error of 0.23 eV in a change of contact in spectra, against 0.20 for predicting no change, though it met the bar in devices and, over all the spectra, for a change of channel", "least_change_taken_as_resolved": "0.45 eV"}, "hole barrier": {"bar": "missed, with an error of 0.23 eV in a change of contact in spectra, against 0.20 for predicting no change, though it met the bar in devices and, over all the spectra, for a change of channel", "least_change_taken_as_resolved": "0.45 eV"}}, "failed": {"a barrier's change between two contacts, against spectra": "an error in a change of 0.23 eV, against a bar of 0.40 and 0.20 for predicting no change, though it beat that against devices"}}, "limits": "This is an ideal, clean and static contact to an undoped sheet, unlike a metal that is evaporated straight onto one. The free sheet's edges are moved rigidly, which leaves out the contact's screening of the gap and the mixing of their states. Barriers read from transistors can be far lower. Only pure Fe, Co and Ni have spin, and no charge density wave is looked for, though a contact's free top layer can relax into one. The sheet can shift one thin slab's work function by up to about 0.3 eV.", "definitions": "The electron barrier is the sheet's conduction edge less the Fermi level, and the hole barrier the Fermi level less its valence edge. The spacing is between the two facing planes of atoms. The work of separation parts the two without letting either relax.", "free_sheet": {"structure": "GaSe type", "lattice_A": [4.064, 4.064], "ionisation_energy_eV": 5.626, "electron_affinity_eV": 3.504}, "values": {"electron_barrier_eV": 0.936, "hole_barrier_eV": 1.187, "work_function_of_slab_underside_eV": 4.787, "vacuum_level_change_on_adding_sheet_eV": -0.343, "rigid_work_of_separation_J_per_m2": 0.295, "spacing_between_outer_planes_A": 3.289}, "cells": [{"contact_thickness": "9 planes", "contact_strains": [0.0272, 0.0272], "area_A2": 171.63, "weight": 0.5, "values": {"electron_barrier_eV": 0.924, "hole_barrier_eV": 1.198, "work_function_of_slab_underside_eV": 4.766, "vacuum_level_change_on_adding_sheet_eV": -0.333, "rigid_work_of_separation_J_per_m2": 0.293, "spacing_between_outer_planes_A": 3.298}, "largest_force_eV_per_A": 0.006, "structure_from_learned_potential": {"cell_A": [[-0.0, 14.078, 0.0], [-12.192, -7.039, 0.0], [0.0, 0.0, 29.833]], "symbols": ["Ga", "Ga", "Te", "Te", "Ga", "Ga", "Te", "Te", "Ga", "Ga", "Te", "Te", "Ga", "Ga", "Te", "Te", "Ga", "Ga", "Te", "Te", "Ga", "Ga", "Te", "Te", "Ga", "Ga", "Te", "Te", "Ga", "Ga", "Te", "Te", "Ga", "Ga", "Te", "Te", "Ga", "Ga", "Te", "Te", "Ga", "Ga", "Te", "Te", "Ga", "Ga", "Te", "Te", "Si", "Si", "Si", "Si", "Si", "Si", "Si", "Si", "Si", "Si", "Si", "Si", "Si", "Ni", "Ni", "Ni", "Ni", "Ni", "Ni", "Ni", "Ni", "Ni", "Ni", "Ni", "Ni", "Ni", "Si", "Si", "Si", "Si", "Si", "Si", "Si", "Si", "Si", "Si", "Si", "Si", "Si", "Si", "Si", "Si", "Si", "Si", "Si", "Si", "Si", "Si", "Si", "Si", "Si", "Si", "Ni", "Ni", "Ni", "Ni", "Ni", "Ni", "Ni", "Ni", "Ni", "Ni", "Ni", "Ni", "Ni", "Si", "Si", "Si", "Si", "Si", "Si", "Si", "Si", "Si", "Si", "Si", "Si", "Si", "Si", "Si", "Si", "Si", "Si", "Si", "Si", "Si", "Si", "Si", "Si", "Si", "Si", "Ni", "Ni", "Ni", "Ni", "Ni", "Ni", "Ni", "Ni", "Ni", "Ni", "Ni", "Ni", "Ni", "Si", "Si", "Si", "Si", "Si", "Si", "Si", "Si", "Si", "Si", "Si", "Si", "Si"], "positions_A": [[-15.326, -2.273, 21.538], [-15.342, -2.27, 19.11], [-15.314, 0.067, 22.821], [-15.314, 0.08, 17.852], [-11.254, -2.268, 21.539], [-11.248, -2.258, 19.112], [-11.252, 0.075, 22.811], [-11.259, 0.086, 17.842], [-13.288, 1.254, 21.549], [-13.292, 1.26, 19.123], [-13.282, 3.596, 22.826], [-13.295, 3.603, 17.848], [-15.323, 4.763, 21.56], [-15.325, 4.755, 19.136], [-15.322, 7.118, 22.816], [-15.332, 7.102, 17.852], [-9.225, 1.252, 21.532], [-9.222, 1.259, 19.104], [-9.221, 3.592, 22.814], [-9.224, 3.593, 17.818], [-11.253, 4.764, 21.538], [-11.249, 4.752, 19.11], [-11.256, 7.111, 22.809], [-11.25, 7.107, 17.845], [-13.29, 8.281, 21.536], [-13.292, 8.267, 19.108], [-13.287, 10.631, 22.801], [-13.286, 10.634, 17.862], [-5.169, 1.242, 21.538], [-5.177, 1.239, 19.112], [-5.162, 3.589, 22.812], [-5.16, 3.578, 17.828], [-7.191, 4.759, 21.527], [-7.196, 4.752, 19.098], [-7.192, 7.101, 22.818], [-7.172, 7.101, 17.846], [-9.218, 8.278, 21.541], [-9.207, 8.269, 19.114], [-9.229, 10.626, 22.811], [-9.215, 10.622, 17.862], [-5.158, 8.283, 21.558], [-5.159, 8.285, 19.135], [-5.163, 10.63, 22.833], [-5.159, 10.622, 17.856], [-7.192, 11.803, 21.553], [-7.179, 11.805, 19.129], [-7.2, 14.153, 22.817], [-7.204, 14.136, 17.84], [0.003, 0.004, 14.513], [-0.941, 3.79, 14.496], [-3.746, 1.097, 14.514], [-6.562, -1.609, 14.511], [-9.386, -4.326, 14.508], [-1.876, 7.574, 14.513], [-4.696, 4.881, 14.524], [-7.498, 2.176, 14.528], [-10.314, -0.539, 14.517], [-2.807, 11.373, 14.51], [-5.637, 8.67, 14.506], [-8.451, 5.961, 14.533], [-11.251, 3.241, 14.526], [-3.125, 3.254, 13.79], [-4.084, 7.038, 13.781], [-6.887, 4.341, 13.785], [-9.687, 1.617, 13.785], [-0.32, 5.942, 13.79], [-5.003, 10.838, 13.779], [-7.838, 8.135, 13.783], [-10.636, 5.407, 13.788], [-1.252, 9.725, 13.78], [-5.925, 0.557, 13.782], [-8.755, -2.153, 13.786], [-11.573, -4.868, 13.793], [-2.175, -0.542, 13.786], [-1.569, 1.622, 13.117], [-2.517, 5.426, 13.121], [-5.321, 2.723, 13.122], [-8.116, 0.01, 13.123], [-10.937, -2.702, 13.118], [-3.448, 9.206, 13.13], [-6.272, 6.507, 13.124], [-9.07, 3.788, 13.129], [-11.877, 1.076, 13.126], [-4.371, -1.078, 13.129], [-7.19, -3.779, 13.127], [-10.012, 7.573, 13.122], [-0.629, 11.895, 13.125], [-10.628, 5.414, 11.498], [-11.566, -4.873, 11.498], [-2.188, -0.541, 11.498], [-5.002, 10.829, 11.498], [-7.815, 8.122, 11.498], [-0.313, 5.956, 11.498], [-3.126, 3.249, 11.498], [-5.94, 0.541, 11.498], [-8.753, -2.166, 11.498], [-1.25, 9.746, 11.498], [-4.064, 7.039, 11.498], [-6.877, 4.332, 11.498], [-9.691, 1.624, 11.498], [-1.563, 1.624, 10.767], [-2.501, 5.414, 10.767], [-5.314, 2.707, 10.767], [-8.128, 0.0, 10.767], [-10.941, -2.707, 10.767], [-3.439, 9.205, 10.767], [-6.252, 6.497, 10.767], [-9.066, 3.79, 10.767], [-11.879, 1.083, 10.767], [-4.376, -1.083, 10.767], [-7.19, -3.79, 10.767], [-10.003, 7.58, 10.767], [-0.625, 11.912, 10.767], [0.0, 0.0, 10.021], [-0.938, 3.79, 10.021], [-3.751, 1.083, 10.021], [-6.565, -1.624, 10.021], [-9.378, -4.332, 10.021], [-1.876, 7.58, 10.021], [-4.689, 4.873, 10.021], [-7.502, 2.166, 10.021], [-10.316, -0.541, 10.021], [-2.813, 11.37, 10.021], [-5.627, 8.663, 10.021], [-8.44, 5.956, 10.021], [-11.254, 3.249, 10.021], [-9.066, 3.79, 8.403], [-10.003, 7.58, 8.403], [-0.625, 11.912, 8.403], [-3.439, 9.205, 8.403], [-6.252, 6.497, 8.403], [-10.941, -2.707, 8.403], [-1.563, 1.624, 8.403], [-4.376, -1.083, 8.403], [-7.19, -3.79, 8.403], [-11.879, 1.083, 8.403], [-2.501, 5.414, 8.403], [-5.314, 2.707, 8.403], [-8.128, 0.0, 8.403], [0.0, 0.0, 7.725], [-0.938, 3.79, 7.725], [-3.751, 1.083, 7.725], [-6.565, -1.624, 7.725], [-9.378, -4.332, 7.725], [-1.876, 7.58, 7.725], [-4.689, 4.873, 7.725], [-7.502, 2.166, 7.725], [-10.316, -0.541, 7.725], [-2.813, 11.37, 7.725], [-5.627, 8.663, 7.725], [-8.44, 5.956, 7.725], [-11.254, 3.249, 7.725], [-10.628, 5.414, 7.0], [-11.566, -4.873, 7.0], [-2.188, -0.541, 7.0], [-5.002, 10.829, 7.0], [-7.815, 8.122, 7.0], [-0.313, 5.956, 7.0], [-3.126, 3.249, 7.0], [-5.94, 0.541, 7.0], [-8.753, -2.166, 7.0], [-1.25, 9.746, 7.0], [-4.064, 7.039, 7.0], [-6.877, 4.332, 7.0], [-9.691, 1.624, 7.0]]}, "structure_after_dft": {"cell_A": [[-0.0, 14.078, 0.0], [-12.192, -7.039, 0.0], [0.0, 0.0, 29.833]], "symbols": ["Ga", "Ga", "Te", "Te", "Ga", "Ga", "Te", "Te", "Ga", "Ga", "Te", "Te", "Ga", "Ga", "Te", "Te", "Ga", "Ga", "Te", "Te", "Ga", "Ga", "Te", "Te", "Ga", "Ga", "Te", "Te", "Ga", "Ga", "Te", "Te", "Ga", "Ga", "Te", "Te", "Ga", "Ga", "Te", "Te", "Ga", "Ga", "Te", "Te", "Ga", "Ga", "Te", "Te", "Si", "Si", "Si", "Si", "Si", "Si", "Si", "Si", "Si", "Si", "Si", "Si", "Si", "Ni", "Ni", "Ni", "Ni", "Ni", "Ni", "Ni", "Ni", "Ni", "Ni", "Ni", "Ni", "Ni", "Si", "Si", "Si", "Si", "Si", "Si", "Si", "Si", "Si", "Si", "Si", "Si", "Si", "Si", "Si", "Si", "Si", "Si", "Si", "Si", "Si", "Si", "Si", "Si", "Si", "Si", "Ni", "Ni", "Ni", "Ni", "Ni", "Ni", "Ni", "Ni", "Ni", "Ni", "Ni", "Ni", "Ni", "Si", "Si", "Si", "Si", "Si", "Si", "Si", "Si", "Si", "Si", "Si", "Si", "Si", "Si", "Si", "Si", "Si", "Si", "Si", "Si", "Si", "Si", "Si", "Si", "Si", "Si", "Ni", "Ni", "Ni", "Ni", "Ni", "Ni", "Ni", "Ni", "Ni", "Ni", "Ni", "Ni", "Ni", "Si", "Si", "Si", "Si", "Si", "Si", "Si", "Si", "Si", "Si", "Si", "Si", "Si"], "positions_A": [[-15.328, -2.278, 21.471], [-15.351, -2.274, 19.041], [-15.313, 0.06, 22.751], [-15.322, 0.086, 17.807], [-11.256, -2.269, 21.461], [-11.249, -2.254, 19.03], [-11.253, 0.07, 22.733], [-11.266, 0.1, 17.775], [-13.29, 1.255, 21.494], [-13.294, 1.266, 19.067], [-13.277, 3.597, 22.76], [-13.295, 3.61, 17.794], [-15.324, 4.76, 21.516], [-15.325, 4.749, 19.091], [-15.324, 7.121, 22.745], [-15.346, 7.088, 17.8], [-9.229, 1.252, 21.467], [-9.224, 1.263, 19.037], [-9.222, 3.59, 22.74], [-9.221, 3.596, 17.746], [-11.251, 4.763, 21.475], [-11.242, 4.749, 19.045], [-11.257, 7.112, 22.727], [-11.242, 7.104, 17.782], [-13.293, 8.277, 21.466], [-13.295, 8.258, 19.035], [-13.287, 10.628, 22.714], [-13.295, 10.629, 17.794], [-5.175, 1.236, 21.48], [-5.187, 1.232, 19.052], [-5.163, 3.585, 22.736], [-5.172, 3.569, 17.765], [-7.192, 4.757, 21.47], [-7.197, 4.752, 19.04], [-7.196, 7.094, 22.752], [-7.163, 7.097, 17.779], [-9.214, 8.273, 21.476], [-9.196, 8.266, 19.048], [-9.236, 10.623, 22.731], [-9.21, 10.622, 17.798], [-5.16, 8.281, 21.514], [-5.165, 8.284, 19.088], [-5.168, 10.629, 22.775], [-5.159, 10.621, 17.816], [-7.193, 11.801, 21.497], [-7.179, 11.812, 19.07], [-7.207, 14.153, 22.747], [-7.213, 14.139, 17.77], [0.0, -0.0, 14.483], [-0.936, 3.789, 14.483], [-3.742, 1.096, 14.482], [-6.56, -1.614, 14.491], [-9.388, -4.329, 14.48], [-1.871, 7.568, 14.48], [-4.694, 4.877, 14.489], [-7.496, 2.173, 14.499], [-10.31, -0.547, 14.487], [-2.808, 11.369, 14.49], [-5.638, 8.663, 14.491], [-8.456, 5.956, 14.493], [-11.248, 3.235, 14.496], [-3.121, 3.255, 13.8], [-4.075, 7.036, 13.792], [-6.885, 4.341, 13.798], [-9.682, 1.615, 13.799], [-0.312, 5.943, 13.799], [-4.999, 10.835, 13.787], [-7.836, 8.132, 13.794], [-10.636, 5.406, 13.797], [-1.248, 9.725, 13.791], [-5.921, 0.556, 13.795], [-8.75, -2.158, 13.796], [-11.569, -4.87, 13.802], [-2.174, -0.54, 13.794], [-1.564, 1.626, 13.14], [-2.506, 5.42, 13.142], [-5.315, 2.723, 13.145], [-8.109, 0.005, 13.147], [-10.934, -2.707, 13.14], [-3.443, 9.203, 13.15], [-6.267, 6.508, 13.148], [-9.068, 3.784, 13.148], [-11.87, 1.072, 13.146], [-4.367, -1.08, 13.149], [-7.187, -3.784, 13.148], [-10.014, 7.572, 13.142], [-0.628, 11.894, 13.148], [-10.628, 5.414, 11.525], [-11.566, -4.873, 11.525], [-2.188, -0.541, 11.525], [-5.002, 10.829, 11.525], [-7.815, 8.122, 11.525], [-0.313, 5.956, 11.525], [-3.126, 3.249, 11.525], [-5.94, 0.541, 11.525], [-8.753, -2.166, 11.525], [-1.25, 9.746, 11.525], [-4.064, 7.039, 11.525], [-6.877, 4.332, 11.525], [-9.691, 1.624, 11.525], [-1.563, 1.624, 10.78], [-2.501, 5.414, 10.78], [-5.314, 2.707, 10.78], [-8.128, 0.0, 10.78], [-10.941, -2.707, 10.78], [-3.439, 9.205, 10.78], [-6.252, 6.497, 10.78], [-9.066, 3.79, 10.78], [-11.879, 1.083, 10.78], [-4.376, -1.083, 10.78], [-7.19, -3.79, 10.78], [-10.003, 7.58, 10.78], [-0.625, 11.912, 10.78], [0.0, 0.0, 10.045], [-0.938, 3.79, 10.045], [-3.751, 1.083, 10.045], [-6.565, -1.624, 10.045], [-9.378, -4.332, 10.045], [-1.876, 7.58, 10.045], [-4.689, 4.873, 10.045], [-7.502, 2.166, 10.045], [-10.316, -0.541, 10.045], [-2.813, 11.37, 10.045], [-5.627, 8.663, 10.045], [-8.44, 5.956, 10.045], [-11.254, 3.249, 10.045], [-9.066, 3.79, 8.425], [-10.003, 7.58, 8.425], [-0.625, 11.912, 8.425], [-3.439, 9.205, 8.425], [-6.252, 6.497, 8.425], [-10.941, -2.707, 8.425], [-1.563, 1.624, 8.425], [-4.376, -1.083, 8.425], [-7.19, -3.79, 8.425], [-11.879, 1.083, 8.425], [-2.501, 5.414, 8.425], [-5.314, 2.707, 8.425], [-8.128, 0.0, 8.425], [0.0, 0.0, 7.766], [-0.938, 3.79, 7.766], [-3.751, 1.083, 7.766], [-6.565, -1.624, 7.766], [-9.378, -4.332, 7.766], [-1.876, 7.58, 7.766], [-4.689, 4.873, 7.766], [-7.502, 2.166, 7.766], [-10.316, -0.541, 7.766], [-2.813, 11.37, 7.766], [-5.627, 8.663, 7.766], [-8.44, 5.956, 7.766], [-11.254, 3.249, 7.766], [-10.628, 5.414, 7.092], [-11.566, -4.873, 7.092], [-2.188, -0.541, 7.092], [-5.002, 10.829, 7.092], [-7.815, 8.122, 7.092], [-0.313, 5.956, 7.092], [-3.126, 3.249, 7.092], [-5.94, 0.541, 7.092], [-8.753, -2.166, 7.092], [-1.25, 9.746, 7.092], [-4.064, 7.039, 7.092], [-6.877, 4.332, 7.092], [-9.691, 1.624, 7.092]]}}, {"contact_thickness": "12 planes", "contact_strains": [0.0272, 0.0272], "area_A2": 171.63, "weight": 0.5, "values": {"electron_barrier_eV": 0.948, "hole_barrier_eV": 1.175, "work_function_of_slab_underside_eV": 4.809, "vacuum_level_change_on_adding_sheet_eV": -0.353, "rigid_work_of_separation_J_per_m2": 0.298, "spacing_between_outer_planes_A": 3.28}, "largest_force_eV_per_A": 0.009, "structure_from_learned_potential": {"cell_A": [[-0.0, 14.078, 0.0], [-12.192, -7.039, 0.0], [0.0, 0.0, 32.898]], "symbols": ["Ga", "Ga", "Te", "Te", "Ga", "Ga", "Te", "Te", "Ga", "Ga", "Te", "Te", "Ga", "Ga", "Te", "Te", "Ga", "Ga", "Te", "Te", "Ga", "Ga", "Te", "Te", "Ga", "Ga", "Te", "Te", "Ga", "Ga", "Te", "Te", "Ga", "Ga", "Te", "Te", "Ga", "Ga", "Te", "Te", "Ga", "Ga", "Te", "Te", "Ga", "Ga", "Te", "Te", "Si", "Si", "Si", "Si", "Si", "Si", "Si", "Si", "Si", "Si", "Si", "Si", "Si", "Ni", "Ni", "Ni", "Ni", "Ni", "Ni", "Ni", "Ni", "Ni", "Ni", "Ni", "Ni", "Ni", "Si", "Si", "Si", "Si", "Si", "Si", "Si", "Si", "Si", "Si", "Si", "Si", "Si", "Si", "Si", "Si", "Si", "Si", "Si", "Si", "Si", "Si", "Si", "Si", "Si", "Si", "Ni", "Ni", "Ni", "Ni", "Ni", "Ni", "Ni", "Ni", "Ni", "Ni", "Ni", "Ni", "Ni", "Si", "Si", "Si", "Si", "Si", "Si", "Si", "Si", "Si", "Si", "Si", "Si", "Si", "Si", "Si", "Si", "Si", "Si", "Si", "Si", "Si", "Si", "Si", "Si", "Si", "Si", "Ni", "Ni", "Ni", "Ni", "Ni", "Ni", "Ni", "Ni", "Ni", "Ni", "Ni", "Ni", "Ni", "Si", "Si", "Si", "Si", "Si", "Si", "Si", "Si", "Si", "Si", "Si", "Si", "Si", "Si", "Si", "Si", "Si", "Si", "Si", "Si", "Si", "Si", "Si", "Si", "Si", "Si", "Ni", "Ni", "Ni", "Ni", "Ni", "Ni", "Ni", "Ni", "Ni", "Ni", "Ni", "Ni", "Ni", "Si", "Si", "Si", "Si", "Si", "Si", "Si", "Si", "Si", "Si", "Si", "Si", "Si"], "positions_A": [[-15.333, -2.274, 24.594], [-15.348, -2.273, 22.167], [-15.319, 0.065, 25.881], [-15.32, 0.078, 20.911], [-11.258, -2.268, 24.598], [-11.252, -2.258, 22.172], [-11.257, 0.075, 25.869], [-11.267, 0.084, 20.899], [-13.294, 1.252, 24.607], [-13.298, 1.257, 22.182], [-13.286, 3.595, 25.885], [-13.302, 3.6, 20.907], [-15.329, 4.76, 24.621], [-15.331, 4.752, 22.198], [-15.328, 7.117, 25.874], [-15.335, 7.096, 20.91], [-9.23, 1.251, 24.587], [-9.228, 1.256, 22.16], [-9.225, 3.591, 25.869], [-9.23, 3.59, 20.874], [-11.258, 4.761, 24.594], [-11.255, 4.75, 22.167], [-11.261, 7.109, 25.865], [-11.252, 7.105, 20.903], [-13.295, 8.277, 24.593], [-13.296, 8.263, 22.164], [-13.293, 10.629, 25.855], [-13.291, 10.631, 20.924], [-5.174, 1.239, 24.595], [-5.181, 1.234, 22.169], [-5.168, 3.587, 25.867], [-5.164, 3.573, 20.885], [-7.196, 4.757, 24.581], [-7.201, 4.749, 22.152], [-7.197, 7.096, 25.874], [-7.174, 7.102, 20.904], [-9.222, 8.276, 24.599], [-9.211, 8.267, 22.172], [-9.233, 10.624, 25.869], [-9.218, 10.622, 20.923], [-5.162, 8.283, 24.62], [-5.162, 8.283, 22.197], [-5.168, 10.627, 25.898], [-5.162, 10.619, 20.915], [-7.194, 11.8, 24.614], [-7.181, 11.801, 22.19], [-7.205, 14.152, 25.875], [-7.21, 14.131, 20.899], [0.001, 0.004, 17.566], [-0.941, 3.79, 17.55], [-3.748, 1.097, 17.568], [-6.564, -1.61, 17.565], [-9.386, -4.327, 17.562], [-1.875, 7.575, 17.566], [-4.695, 4.881, 17.577], [-7.499, 2.175, 17.581], [-10.314, -0.539, 17.57], [-2.809, 11.374, 17.564], [-5.636, 8.669, 17.56], [-8.45, 5.96, 17.586], [-11.251, 3.242, 17.579], [-3.126, 3.254, 16.838], [-4.083, 7.038, 16.83], [-6.887, 4.34, 16.833], [-9.688, 1.618, 16.832], [-0.32, 5.943, 16.837], [-5.004, 10.837, 16.828], [-7.836, 8.134, 16.832], [-10.636, 5.409, 16.836], [-1.252, 9.727, 16.829], [-5.928, 0.556, 16.83], [-8.756, -2.156, 16.834], [-11.574, -4.869, 16.841], [-2.177, -0.541, 16.835], [-1.57, 1.622, 16.17], [-2.516, 5.425, 16.173], [-5.321, 2.722, 16.175], [-8.117, 0.009, 16.176], [-10.938, -2.703, 16.17], [-3.448, 9.206, 16.183], [-6.271, 6.507, 16.178], [-9.071, 3.789, 16.181], [-11.878, 1.077, 16.179], [-4.373, -1.078, 16.182], [-7.19, -3.781, 16.18], [-10.012, 7.574, 16.175], [-0.629, 11.897, 16.179], [-10.628, 5.414, 14.556], [-11.566, -4.873, 14.556], [-2.188, -0.541, 14.556], [-5.002, 10.829, 14.556], [-7.815, 8.122, 14.556], [-0.313, 5.956, 14.556], [-3.126, 3.249, 14.556], [-5.94, 0.541, 14.556], [-8.753, -2.166, 14.556], [-1.25, 9.746, 14.556], [-4.064, 7.039, 14.556], [-6.877, 4.332, 14.556], [-9.691, 1.624, 14.556], [-1.563, 1.624, 13.808], [-2.501, 5.414, 13.808], [-5.314, 2.707, 13.808], [-8.128, 0.0, 13.808], [-10.941, -2.707, 13.808], [-3.439, 9.205, 13.808], [-6.252, 6.497, 13.808], [-9.066, 3.79, 13.808], [-11.879, 1.083, 13.808], [-4.376, -1.083, 13.808], [-7.19, -3.79, 13.808], [-10.003, 7.58, 13.808], [-0.625, 11.912, 13.808], [0.0, 0.0, 13.092], [-0.938, 3.79, 13.092], [-3.751, 1.083, 13.092], [-6.565, -1.624, 13.092], [-9.378, -4.332, 13.092], [-1.876, 7.58, 13.092], [-4.689, 4.873, 13.092], [-7.502, 2.166, 13.092], [-10.316, -0.541, 13.092], [-2.813, 11.37, 13.092], [-5.627, 8.663, 13.092], [-8.44, 5.956, 13.092], [-11.254, 3.249, 13.092], [-9.066, 3.79, 11.489], [-10.003, 7.58, 11.489], [-0.625, 11.912, 11.489], [-3.439, 9.205, 11.489], [-6.252, 6.497, 11.489], [-10.941, -2.707, 11.489], [-1.563, 1.624, 11.489], [-4.376, -1.083, 11.489], [-7.19, -3.79, 11.489], [-11.879, 1.083, 11.489], [-2.501, 5.414, 11.489], [-5.314, 2.707, 11.489], [-8.128, 0.0, 11.489], [0.0, 0.0, 10.776], [-0.938, 3.79, 10.776], [-3.751, 1.083, 10.776], [-6.565, -1.624, 10.776], [-9.378, -4.332, 10.776], [-1.876, 7.58, 10.776], [-4.689, 4.873, 10.776], [-7.502, 2.166, 10.776], [-10.316, -0.541, 10.776], [-2.813, 11.37, 10.776], [-5.627, 8.663, 10.776], [-8.44, 5.956, 10.776], [-11.254, 3.249, 10.776], [-10.628, 5.414, 10.018], [-11.566, -4.873, 10.018], [-2.188, -0.541, 10.018], [-5.002, 10.829, 10.018], [-7.815, 8.122, 10.018], [-0.313, 5.956, 10.018], [-3.126, 3.249, 10.018], [-5.94, 0.541, 10.018], [-8.753, -2.166, 10.018], [-1.25, 9.746, 10.018], [-4.064, 7.039, 10.018], [-6.877, 4.332, 10.018], [-9.691, 1.624, 10.018], [-7.502, 2.166, 8.404], [-8.44, 5.956, 8.404], [-11.254, 3.249, 8.404], [-1.876, 7.58, 8.404], [-4.689, 4.873, 8.404], [-9.378, -4.332, 8.404], [0.0, 14.078, 8.404], [-2.813, 11.37, 8.404], [-5.627, 8.663, 8.404], [-10.316, -0.541, 8.404], [-0.938, 3.79, 8.404], [-3.751, 1.083, 8.404], [-6.565, -1.624, 8.404], [-10.628, 5.414, 7.731], [-11.566, -4.873, 7.731], [-2.188, -0.541, 7.731], [-5.002, 10.829, 7.731], [-7.815, 8.122, 7.731], [-0.313, 5.956, 7.731], [-3.126, 3.249, 7.731], [-5.94, 0.541, 7.731], [-8.753, -2.166, 7.731], [-1.25, 9.746, 7.731], [-4.064, 7.039, 7.731], [-6.877, 4.332, 7.731], [-9.691, 1.624, 7.731], [-9.066, 3.79, 7.0], [-10.003, 7.58, 7.0], [-0.625, 11.912, 7.0], [-3.439, 9.205, 7.0], [-6.252, 6.497, 7.0], [-10.941, -2.707, 7.0], [-1.563, 1.624, 7.0], [-4.376, -1.083, 7.0], [-7.19, -3.79, 7.0], [-11.879, 1.083, 7.0], [-2.501, 5.414, 7.0], [-5.314, 2.707, 7.0], [-8.128, 0.0, 7.0]]}, "structure_after_dft": {"cell_A": [[-0.0, 14.078, 0.0], [-12.192, -7.039, 0.0], [0.0, 0.0, 32.898]], "symbols": ["Ga", "Ga", "Te", "Te", "Ga", "Ga", "Te", "Te", "Ga", "Ga", "Te", "Te", "Ga", "Ga", "Te", "Te", "Ga", "Ga", "Te", "Te", "Ga", "Ga", "Te", "Te", "Ga", "Ga", "Te", "Te", "Ga", "Ga", "Te", "Te", "Ga", "Ga", "Te", "Te", "Ga", "Ga", "Te", "Te", "Ga", "Ga", "Te", "Te", "Ga", "Ga", "Te", "Te", "Si", "Si", "Si", "Si", "Si", "Si", "Si", "Si", "Si", "Si", "Si", "Si", "Si", "Ni", "Ni", "Ni", "Ni", "Ni", "Ni", "Ni", "Ni", "Ni", "Ni", "Ni", "Ni", "Ni", "Si", "Si", "Si", "Si", "Si", "Si", "Si", "Si", "Si", "Si", "Si", "Si", "Si", "Si", "Si", "Si", "Si", "Si", "Si", "Si", "Si", "Si", "Si", "Si", "Si", "Si", "Ni", "Ni", "Ni", "Ni", "Ni", "Ni", "Ni", "Ni", "Ni", "Ni", "Ni", "Ni", "Ni", "Si", "Si", "Si", "Si", "Si", "Si", "Si", "Si", "Si", "Si", "Si", "Si", "Si", "Si", "Si", "Si", "Si", "Si", "Si", "Si", "Si", "Si", "Si", "Si", "Si", "Si", "Ni", "Ni", "Ni", "Ni", "Ni", "Ni", "Ni", "Ni", "Ni", "Ni", "Ni", "Ni", "Ni", "Si", "Si", "Si", "Si", "Si", "Si", "Si", "Si", "Si", "Si", "Si", "Si", "Si", "Si", "Si", "Si", "Si", "Si", "Si", "Si", "Si", "Si", "Si", "Si", "Si", "Si", "Ni", "Ni", "Ni", "Ni", "Ni", "Ni", "Ni", "Ni", "Ni", "Ni", "Ni", "Ni", "Ni", "Si", "Si", "Si", "Si", "Si", "Si", "Si", "Si", "Si", "Si", "Si", "Si", "Si"], "positions_A": [[-15.334, -2.28, 24.523], [-15.357, -2.276, 22.093], [-15.318, 0.057, 25.805], [-15.327, 0.084, 20.859], [-11.26, -2.271, 24.514], [-11.254, -2.255, 22.083], [-11.258, 0.069, 25.784], [-11.273, 0.099, 20.828], [-13.296, 1.254, 24.548], [-13.3, 1.265, 22.12], [-13.281, 3.595, 25.814], [-13.301, 3.608, 20.846], [-15.329, 4.757, 24.57], [-15.33, 4.746, 22.145], [-15.329, 7.118, 25.798], [-15.35, 7.084, 20.851], [-9.233, 1.25, 24.518], [-9.228, 1.262, 22.088], [-9.226, 3.588, 25.79], [-9.225, 3.595, 20.797], [-11.256, 4.76, 24.526], [-11.247, 4.747, 22.097], [-11.261, 7.11, 25.778], [-11.245, 7.103, 20.835], [-13.298, 8.273, 24.519], [-13.3, 8.255, 22.088], [-13.292, 10.625, 25.765], [-13.3, 10.626, 20.849], [-5.179, 1.233, 24.532], [-5.191, 1.229, 22.103], [-5.168, 3.582, 25.787], [-5.177, 3.566, 20.816], [-7.196, 4.755, 24.521], [-7.201, 4.75, 22.091], [-7.201, 7.092, 25.805], [-7.166, 7.096, 20.83], [-9.217, 8.272, 24.529], [-9.199, 8.265, 22.1], [-9.24, 10.622, 25.783], [-9.215, 10.621, 20.851], [-5.164, 8.28, 24.568], [-5.17, 8.282, 22.142], [-5.173, 10.627, 25.83], [-5.163, 10.619, 20.868], [-7.197, 11.799, 24.55], [-7.183, 11.811, 22.122], [-7.212, 14.151, 25.799], [-7.218, 14.136, 20.821], [-0.0, -0.0, 17.552], [-0.936, 3.79, 17.55], [-3.742, 1.098, 17.552], [-6.559, -1.614, 17.561], [-9.388, -4.329, 17.548], [-1.87, 7.568, 17.55], [-4.694, 4.878, 17.56], [-7.496, 2.174, 17.572], [-10.308, -0.547, 17.557], [-2.807, 11.37, 17.56], [-5.638, 8.663, 17.561], [-8.457, 5.956, 17.564], [-11.248, 3.234, 17.568], [-3.121, 3.256, 16.857], [-4.075, 7.037, 16.849], [-6.886, 4.342, 16.857], [-9.681, 1.614, 16.858], [-0.311, 5.943, 16.857], [-4.999, 10.835, 16.845], [-7.837, 8.132, 16.852], [-10.636, 5.405, 16.856], [-1.248, 9.724, 16.849], [-5.92, 0.557, 16.854], [-8.749, -2.158, 16.854], [-11.569, -4.87, 16.859], [-2.174, -0.539, 16.852], [-1.564, 1.626, 16.199], [-2.506, 5.422, 16.201], [-5.316, 2.725, 16.204], [-8.107, 0.005, 16.206], [-10.932, -2.707, 16.198], [-3.443, 9.203, 16.208], [-6.268, 6.508, 16.207], [-9.068, 3.784, 16.206], [-11.868, 1.072, 16.204], [-4.367, -1.079, 16.207], [-7.186, -3.784, 16.206], [-10.014, 7.571, 16.201], [-0.628, 11.893, 16.206], [-10.628, 5.414, 14.584], [-11.566, -4.873, 14.584], [-2.188, -0.541, 14.584], [-5.002, 10.829, 14.584], [-7.815, 8.122, 14.584], [-0.313, 5.956, 14.584], [-3.126, 3.249, 14.584], [-5.94, 0.541, 14.584], [-8.753, -2.166, 14.584], [-1.25, 9.746, 14.584], [-4.064, 7.039, 14.584], [-6.877, 4.332, 14.584], [-9.691, 1.624, 14.584], [-1.563, 1.624, 13.841], [-2.501, 5.414, 13.841], [-5.314, 2.707, 13.841], [-8.128, 0.0, 13.841], [-10.941, -2.707, 13.841], [-3.439, 9.205, 13.841], [-6.252, 6.497, 13.841], [-9.066, 3.79, 13.841], [-11.879, 1.083, 13.841], [-4.376, -1.083, 13.841], [-7.19, -3.79, 13.841], [-10.003, 7.58, 13.841], [-0.625, 11.912, 13.841], [0.0, 0.0, 13.094], [-0.938, 3.79, 13.094], [-3.751, 1.083, 13.094], [-6.565, -1.624, 13.094], [-9.378, -4.332, 13.094], [-1.876, 7.58, 13.094], [-4.689, 4.873, 13.094], [-7.502, 2.166, 13.094], [-10.316, -0.541, 13.094], [-2.813, 11.37, 13.094], [-5.627, 8.663, 13.094], [-8.44, 5.956, 13.094], [-11.254, 3.249, 13.094], [-9.066, 3.79, 11.524], [-10.003, 7.58, 11.524], [-0.625, 11.912, 11.524], [-3.439, 9.205, 11.524], [-6.252, 6.497, 11.524], [-10.941, -2.707, 11.524], [-1.563, 1.624, 11.524], [-4.376, -1.083, 11.524], [-7.19, -3.79, 11.524], [-11.879, 1.083, 11.524], [-2.501, 5.414, 11.524], [-5.314, 2.707, 11.524], [-8.128, 0.0, 11.524], [0.0, 0.0, 10.77], [-0.938, 3.79, 10.77], [-3.751, 1.083, 10.77], [-6.565, -1.624, 10.77], [-9.378, -4.332, 10.77], [-1.876, 7.58, 10.77], [-4.689, 4.873, 10.77], [-7.502, 2.166, 10.77], [-10.316, -0.541, 10.77], [-2.813, 11.37, 10.77], [-5.627, 8.663, 10.77], [-8.44, 5.956, 10.77], [-11.254, 3.249, 10.77], [-10.628, 5.414, 10.035], [-11.566, -4.873, 10.035], [-2.188, -0.541, 10.035], [-5.002, 10.829, 10.035], [-7.815, 8.122, 10.035], [-0.313, 5.956, 10.035], [-3.126, 3.249, 10.035], [-5.94, 0.541, 10.035], [-8.753, -2.166, 10.035], [-1.25, 9.746, 10.035], [-4.064, 7.039, 10.035], [-6.877, 4.332, 10.035], [-9.691, 1.624, 10.035], [-7.502, 2.166, 8.417], [-8.44, 5.956, 8.417], [-11.254, 3.249, 8.417], [-1.876, 7.58, 8.417], [-4.689, 4.873, 8.417], [-9.378, -4.332, 8.417], [0.0, 14.078, 8.417], [-2.813, 11.37, 8.417], [-5.627, 8.663, 8.417], [-10.316, -0.541, 8.417], [-0.938, 3.79, 8.417], [-3.751, 1.083, 8.417], [-6.565, -1.624, 8.417], [-10.628, 5.414, 7.757], [-11.566, -4.873, 7.757], [-2.188, -0.541, 7.757], [-5.002, 10.829, 7.757], [-7.815, 8.122, 7.757], [-0.313, 5.956, 7.757], [-3.126, 3.249, 7.757], [-5.94, 0.541, 7.757], [-8.753, -2.166, 7.757], [-1.25, 9.746, 7.757], [-4.064, 7.039, 7.757], [-6.877, 4.332, 7.757], [-9.691, 1.624, 7.757], [-9.066, 3.79, 7.072], [-10.003, 7.58, 7.072], [-0.625, 11.912, 7.072], [-3.439, 9.205, 7.072], [-6.252, 6.497, 7.072], [-10.941, -2.707, 7.072], [-1.563, 1.624, 7.072], [-4.376, -1.083, 7.072], [-7.19, -3.79, 7.072], [-11.879, 1.083, 7.072], [-2.501, 5.414, 7.072], [-5.314, 2.707, 7.072], [-8.128, 0.0, 7.072]]}}], "run_times": ["starting structure from the learned potential PET-MAD, 2 runs (165 to 204 atoms): 70 to 85 s each on 16 vCPUs (AMD EPYC).", "r²SCAN+rVV10 relaxation in our DFT code, 2 runs (165 to 204 atoms): 969 to 1,663 s each on 60 vCPUs (AMD EPYC).", "r²SCAN+rVV10 single point in our DFT code, 2 runs (165 to 204 atoms): 253 to 430 s each on 60 vCPUs (AMD EPYC).", "r²SCAN+rVV10 single points on the whole and its two parts in our DFT code, 2 runs (165 to 204 atoms): 215 to 278 s each on 60 vCPUs (AMD EPYC)."]}